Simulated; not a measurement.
{"formula": "K2CrO4", "space_group": "Pnma", "property": "relaxed structure and ground state", "method": {"name": "PBE", "program": "VASP 6.6.1", "in_general": "The crystal is relaxed with density functional theory in VASP, a plane-wave PAW code, using PBE, a GGA functional, with spin. DFT starts from a learned potential's guess (PET-MAD or PET-OMat) where that lies near the starting structure, and from the starting structure too where the guess goes far. A few collinear magnetic orders are tried wherever a moment survives, and the relaxation keeps the starting symmetry unless such an order lowers it. All this is at 0 K, for perfectly ordered crystals, without zero-point energy, spin–orbit coupling, a Hubbard U or long-range dispersion forces. VASP gives the energies, forces and stresses, and our own optimiser moves the atoms and the cell, with the stress corrected for the finite cutoff."}, "values": {"volume_Å3_per_atom": 17.64, "density_g_per_cm3": 2.61, "formation_energy_eV_per_atom": -2.045, "band_gap_eV": 2.98, "least_direct_gap_eV": 2.98, "magnetic_order": "none"}, "structure": {"cell": {"a": 7.759, "b": 6.019, "c": 10.578}, "sites": [["K", "4c", 0.0076, 0.25, 0.2002], ["K", "4c", 0.3321, 0.25, 0.9204], ["Cr", "4c", 0.2731, 0.25, 0.5786], ["O", "4c", 0.1957, 0.25, 0.432], ["O", "4c", 0.4855, 0.25, 0.5756], ["O", "8d", 0.2025, 0.0252, 0.6527]], "relaxed_in": "PBE", "starting_structure": "a measured one from the Crystallography Open Database", "before_relaxation": {"space_group": "Pnma", "cell": {"a": 7.663, "b": 5.922, "c": 10.388}, "sites": [["K", "4c", 0.0111, 0.25, 0.1998], ["K", "4c", 0.3346, 0.25, 0.9145], ["Cr", "4c", 0.271, 0.25, 0.5794], ["O", "4c", 0.1976, 0.25, 0.43], ["O", "4c", 0.4845, 0.25, 0.58], ["O", "8d", 0.1978, 0.0233, 0.6529]]}}, "measured": ["Measured at an unlisted temperature: a = 7.663 Å, b = 5.922 Å and c = 10.388 Å (McGinnety, Acta Crystallographica B, 1972; COD 9007570). The relaxed volume is 4.8% larger. In the measured cell, the relaxed fractional coordinates put every atom within 0.07 Å of its measured place."], "notes_on_the_results": {"notes": ["Relaxed K₂CrO₄: space group Pnma, 28 atoms in the primitive cell, 17.64 Å³ per atom, 2.61 g/cm³", "Neighbours: K1 has 9 O (7 at 2.79 to 2.92 and 2 at 3.29 Å). K2 has 10 O at 2.69 to 3.30 Å [1 more O at 3.84 Å]. Cr has 4 O (1 at 1.65 and 3 at 1.66 Å) [CrO₄ tetrahedron]. O1 has 1 Cr at 1.66 Å and 5 K at 2.79 to 3.22 Å. O2 has 1 Cr at 1.65 Å and 4 K (1 at 2.69, 1 at 2.92 and 2 at 3.29 Å). O3 has 1 Cr at 1.66 Å and 5 K at 2.80 to 3.30 Å. The shortest K–Cr distance is 3.42 Å and K–K 3.89 Å.", "Formation energy: −2.045 eV per atom, from bcc K (space group Im-3m), antiferromagnetic bcc Cr (space group Im-3m) and O₂ molecules.", "Magnetism: no moments survive from a start with parallel spins.", "Band gap (PBE): 2.98 eV, direct, at Γ."]}, "run_times": {"this_calculation": ["The learned potential PET-OMat, first guess at the structure, which DFT may not use (28 atoms): 11 s on 4 vCPUs (AMD EPYC).", "VASP, PBE single point, 2 runs (28 atoms): 1.8 min (12 k-points, spin-polarised, light settings) and 2.3 min (54 k-points) on 32 vCPUs (Intel Xeon).", "The learned potential PET-OMat, finite-difference Hessian to precondition DFT's relaxation (28 atoms): 13 s on 4 vCPUs (AMD EPYC).", "VASP, PBE relaxation (28 atoms, 12 k-points, 3 steps): 3.2 min on 32 vCPUs (Intel Xeon).", "VASP, PBE single point with band energies (28 atoms, 24 k-points, bands at 72 k-points): 9.5 min on 32 vCPUs (AMD EPYC).", "Together these used 9.0 vCPU-hours."]}}